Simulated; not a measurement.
{"formula": "FePd14Pt", "space_group": "Amm2", "property": "orbital make-up of the electronic states", "method": {"name": "r²SCAN, with Löwdin's projections of the states", "program": "our DFT code", "known_error": "In our tests on 61 crystals, our DFT code and VASP agreed within 0.05 eV on a centre and 1 point on a share nine times in ten, but another choice of orbitals often changes a share by 10 to 60% of itself, and typically moves a centre by 0.1 eV, or by 0.3 for an early metal's d and 0.7 for a metal's p."}, "notes": ["Our DFT code projects the states on free atoms' orbitals, made orthogonal by Löwdin's method, and our own script averages over energy, so counts and shares are approximate.", "A shell's centre is the mean energy of the middle 80% of its filled states, over all its element's atoms, and its marks are the means around their 10% and 90% points. Its count includes its share of the bonds, so a formally empty shell has one too.", "Energies are from the Fermi level, and states are counted down to −12 eV. A shell may have gaps between its marks, so its centre is a mean and needn't be a level. Weight in a distant band can pull a mark far out, and the centre too.", "Densities of states are of both spins, and are converged to about 5%, except beside narrow peaks and in dips. Those at the Fermi level are averaged over about 0.1 eV, so beside a steep edge they take in its tail.", "The rest of the states lies in shells that aren't named, such as most elements' outer s, or in no orbital, as between the atoms. Most metals' empty p shells aren't projected on, so their neighbours' counts and shares take in part of that weight.", "These states are calculated without spin–orbit coupling, which would split Pt 5d.", "The remaining notes are on the crystal's structure and ground state.", "r²SCAN puts the magnetic metals Cr, Fe and Co too low in energy beside many of their compounds, so one that has been made can seem unstable, most of all where that element is among its competing phases.", "r²SCAN can give a metal moments that are too large, or that the real one lacks, and can choose the wrong order."], "structure": {"cell": {"a": 9.034, "b": 5.51, "c": 9.555}, "sites": [["Fe", "2a", 0, 0, 0], ["Pd", "2b", 0.5, 0, 0.1676], ["Pd", "2b", 0.5, 0, 0.6677], ["Pd", "4c", 0.246, 0, 0.8366], ["Pd", "4c", 0.2505, 0, 0.335], ["Pd", "4d", 0, 0.2491, 0.2524], ["Pd", "4e", 0.5, 0.2495, 0.9181], ["Pd", "8f", 0.2445, 0.2474, 0.0838], ["Pt", "2a", 0, 0, 0.5005]], "relaxed_in": "r²SCAN", "starting_structure": "a calculated one from the Alexandria database"}, "values": {"filled_shells": {"Fe 3d": {"electrons_per_atom": 6.3, "centre_eV": -4.07, "lower_mark_eV": -5.5, "upper_mark_eV": -1.3}, "Pd 4d": {"electrons_per_atom": 9.3, "centre_eV": -2.64, "lower_mark_eV": -4.8, "upper_mark_eV": -0.6}, "Pt 5d": {"electrons_per_atom": 9.0, "centre_eV": -3.21, "lower_mark_eV": -5.3, "upper_mark_eV": -0.7}}, "states_at_the_fermi_level_per_eV_per_atom": 1.07, "mean_states_per_eV_per_atom_in_ranges_from_the_fermi_level": {"−1.5 to 0 eV": 1.63, "−0.3 to 0 eV": 1.36, "0 to 0.3 eV": 0.94, "0 to 1.5 eV": 0.58}, "shares_at_the_fermi_level_percent": {"Pd 4d": 85, "Pt 5d": 6, "Fe 3d": 2, "the rest": 7}, "states_at_the_fermi_level_per_eV_per_atom_of_its_element": {"Fe 3d": 0.42, "Pd 4d": 1.03, "Pt 5d": 0.96}}, "ground_state": {"method": "r²SCAN", "program": "our DFT code", "energy_above_hull_meV_per_atom": 22, "magnetic_order": "ferromagnetic"}, "notes_on_the_results": {"notes": ["Within 1.5 eV of the Fermi level the density of states, per eV and atom and averaged over about 0.1 eV, is highest (1.93) at −0.40 eV. Within 1.5 eV of the Fermi level it is lowest (0.27) at the upper end of that range."]}, "run_times": {"this_property": ["Our DFT code, r²SCAN single point with density of states (16 atoms, 256 k-points, 1,568-point k-mesh for the density of states, spin-polarised): 11 min on 16 vCPUs (Intel Xeon)."]}}